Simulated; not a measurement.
{"formula": "Mn4O7F", "space_group": "Pc", "property": "magnetic ground state among collinear orders", "method": {"name": "r²SCAN+U (U = 1.7 eV on Mn)", "program": "dft", "known_error": "On oxides and halides with a U in our tests, it told rightly whether a magnet has a net moment or is an antiferromagnet in 158 of 184, missed measured ordered moments by 0.3 μB on average, and gave an order to 10 of 11 that really have none. Its competing phases and elements may have used any of our builds. Put on one zero, their energies agreed within 0.13 meV per atom in nine of ten, but about one magnetic run in fifty ended in another state."}, "notes": ["The moments are spins alone, and a site's is that within a sphere whose radius is about 0.4 of its atom's shortest bond.", "A label such as Mn1 counts that element's sites, in the structure's order.", "The polarisation is averaged over about 0.1 eV."], "caution": "Some of these results are doubtful; see the notes after them.", "values": {"magnetic_order": "ferromagnetic", "kind_of_order_is_decided_in_this_method": false, "net_moment_μB_per_formula_unit": 13.0, "magnetisation_T": 1.31, "site_moments_μB": {"Mn1": 2.67, "Mn2": 3.19, "Mn3": 2.71, "Mn4": 2.95, "O1": -0.03, "O3": -0.1, "O4": -0.08, "O5": -0.04, "O6": -0.04, "O7": -0.11}, "spin_polarisation_at_fermi_level_percent": 100, "whole_band_gap_of_the_insulating_spin_eV": 2.78, "list_of_orders": [{"order": "parallel spins", "energy_meV_per_magnetic_atom": 0}, {"order": "spins opposed in none of the Mn1–Mn3 pairs at 2.83 Å, all of the Mn1–Mn1 pairs at 3.36 Å, none of the Mn2–Mn3 pairs at 3.43 Å, none of the Mn3–Mn4 pairs at 3.46 Å and none of the Mn1–Mn4 pairs at 3.54 Å", "energy_meV_per_magnetic_atom": 3.2}, {"order": "spins opposed in all of the Mn1–Mn3 pairs at 2.83 Å, none of the Mn1–Mn1 pairs at 3.36 Å, all of the Mn2–Mn3 pairs at 3.43 Å, all of the Mn3–Mn4 pairs at 3.46 Å and none of the Mn1–Mn4 pairs at 3.54 Å", "energy_meV_per_magnetic_atom": 12.8}]}, "structure": {"cell": {"a": 4.87, "b": 8.792, "c": 5.382, "beta": 90.29}, "sites": [["Mn", "2a", 0, 0.1149, 0], ["Mn", "2a", -0.0004, 0.3763, 0.5434], ["Mn", "2a", 0.502, 0.1251, 0.7271], ["Mn", "2a", 0.5138, 0.3769, 0.2324], ["O", "2a", 0.1765, 0.236, 0.7642], ["O", "2a", 0.3302, 0.0035, 0.9778], ["O", "2a", 0.3366, 0.4878, 0.4909], ["O", "2a", 0.6726, 0.2555, 0.4897], ["O", "2a", 0.6788, 0.2367, 0.9835], ["O", "2a", 0.8289, 0.0066, 0.7523], ["O", "2a", 0.8364, 0.4845, 0.2729], ["F", "2a", 0.1715, 0.2484, 0.2461]], "relaxed_in": "r²SCAN+U (U = 1.7 eV on Mn)", "starting_structure": "a calculated one from the Materials Project"}, "ground_state": {"method": "r²SCAN+U", "program": "dft", "energy_above_hull_meV_per_atom": 49}, "notes_on_the_results": {"notes": ["By their coarse meshes of k-points, the list's energies can be several meV off.", "The magnetic order is undecided, since the lowest states are too close to rank with confidence. The values are for one of them.", "This is the lowest state found from 49 collinear starts. The list's distances and energies, per Mn, are from rougher runs with fewer k-points, on the structure relaxed from parallel spins. The list leaves out further states, from +12.8 up.", "The electrons with a U may settle in several states, and this is the lowest that a search found in this cell.", "It is a half-metal, with its gap in the minority spin.", "The crystal comes out as a metal with its U, which suits insulators: a U favours moments, and an order of charges or orbitals that would open a gap can be missed."]}}